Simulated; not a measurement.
{"formula": "LaNi5B2", "space_group": "Immm", "property": "plasma frequency and Fermi velocity", "method": {"name": "r²SCAN", "program": "The DFT code and BoltzTraP2 26.3.1", "known_error": "In our tests on 28 metals, its plasma frequencies missed the measured ones by 13% in the median and were mostly too high, most of all in the magnets Fe and FeSn, at 1.7 and 2.6 times the measured."}, "notes": ["BoltzTraP2 interpolated the bands from 998 irreducible k-points. The sums over the Fermi surface are at 300 K, without spin–orbit coupling. The plasma frequency is Drude's, unscreened. All electrons are taken to have one mean free path λ, which isn't calculated. Correlations that make electrons heavier are left out."], "values": {"plasma_frequency_eV": 3.94, "rms_fermi_velocity_1e5_m_per_s": 4.08, "resistivity_times_mean_free_path_1e-16_ohm_m2": 13.5, "lowest_plasma_frequency_eV": 3.25, "highest_plasma_frequency_eV": 4.38, "resistivity_times_mean_free_path_along_best_axis_1e-16_ohm_m2": 11.7, "resistivity_times_mean_free_path_along_worst_axis_1e-16_ohm_m2": 17.3}, "structure": {"cell": {"a": 3.459, "b": 6.159, "c": 8.761}, "sites": [["La", "2a", 0, 0, 0], ["Ni", "2d", 0.5, 0, 0.5], ["Ni", "8l", 0, 0.1886, 0.3356], ["B", "4j", 0.5, 0, 0.273]], "relaxed_in": "r²SCAN", "starting_structure": "a calculated one from the Alexandria database"}, "ground_state": {"method": "r²SCAN", "program": "dft", "energy_above_hull_meV_per_atom": 68, "magnetic_order": "none"}, "notes_on_the_results": {"notes": ["The plasma frequency is 4.38 eV along b, 4.08 along a and 3.25 along c, with a root mean square of 3.94. On their own k-mesh, these sums have 0.41 states per eV and atom at the Fermi level.", "The resistivity times λ is 11.7 × 10⁻¹⁶ Ω m² along b, 12.6 along a and 17.3 along c, with a harmonic mean of 13.5."]}, "run_times": {"this_property": ["r²SCAN single point with band energies (8 atoms, 576 k-points, bands at 144 k-points): 19 s on 4 vCPUs (AMD EPYC).", "r²SCAN single point with band energies, 4 runs (8 atoms, 576 k-points): from 8 s (bands at 356 k-points) to 15 s (bands at 998 k-points) on 16 vCPUs (AMD EPYC), summing to 43 s.", "BoltzTraP2, band interpolation and Boltzmann transport, 3 runs (8 atoms): from 4 s (5 bands, 144 irreducible k-points) to 7 s (6 bands, 998 irreducible k-points) on 4 vCPUs (AMD EPYC), summing to 16 s.", "Together these used 14 vCPU-minutes."]}}